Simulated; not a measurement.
{"material": "amorphous Si₆₁Al₂₇B₁₂ oxynitride with 14% N", "nominal_atomic_percent": {"Al": 10.05, "B": 4.47, "N": 8.79, "O": 53.99, "Si": 22.7}, "how_its_cells_were_made": "The learned potential PET-MAD-S 1.6 cooled 6 melts of about 100 atoms (starting temperature 4300 to 4500 K) at 120 K/ps, with its pressure corrected to DFT's, to 45% of their starting temperature, and then to 300 K in a few ps. VASP, in r²SCAN+rVV10 without spin, then relaxed each glass's atoms and volume at 0 K. Springs kept the hot anions from pairing. So fast a quench leaves more disorder than a real glass has, and the composition may really crystallise or unmix.", "cell": "Number 6 of 6. One cell's values scatter about the glass's.", "atoms_in_the_cell": {"Al": 9, "B": 4, "N": 9, "O": 52, "Si": 23}, "structure": {"method": "A learned potential's quench, last relaxed in r²SCAN+rVV10 by our DFT code.", "cubic_cell_side_angstrom": 10.999, "positions_angstrom": {"Al": [[4.65, 1.62, 5.61], [9.27, 4.89, 5.46], [9.27, 5.85, 0.88], [5.27, 7.63, 2.05], [6.97, 7.65, 5.11], [0.47, 2.55, 9.55], [3.06, 7.22, 3.79], [4.86, 4.42, 0.62], [6.2, 3.54, 4.56]], "B": [[2.54, 4.68, 10.03], [7.43, 3.88, 9.96], [5.42, 10.39, 0.87], [6.74, 5.93, 0.23]], "N": [[6.31, 7.16, 3.51], [7.89, 6.61, 10.8], [10.55, 9.87, 4.94], [7.75, 2.49, 10.36], [8.6, 3.37, 6.41], [10.41, 4.56, 4.2], [2.0, 9.64, 6.42], [7.89, 4.69, 8.88], [10.97, 0.88, 2.8]], "O": [[8.68, 6.27, 2.42], [4.16, 0.02, 0.92], [7.87, 9.04, 5.51], [10.5, 9.86, 10.37], [2.33, 2.03, 1.25], [9.19, 4.13, 0.75], [3.69, 8.49, 4.76], [1.34, 10.85, 0.74], [3.26, 1.49, 9.81], [4.11, 2.14, 7.16], [6.53, 4.53, 10.83], [6.98, 4.4, 3.32], [0.14, 6.97, 9.06], [2.28, 6.02, 10.21], [10.78, 2.1, 0.29], [5.63, 6.22, 0.92], [1.34, 8.21, 0.2], [8.59, 10.74, 3.53], [4.05, 5.8, 7.35], [0.61, 0.96, 8.97], [3.6, 7.28, 2.22], [10.9, 9.27, 2.16], [1.91, 10.14, 3.73], [5.09, 2.37, 0.48], [6.49, 1.94, 5.32], [10.04, 3.15, 8.83], [3.98, 0.14, 5.07], [9.94, 5.33, 7.19], [8.58, 0.47, 6.1], [8.67, 7.28, 8.16], [10.91, 6.13, 0.53], [5.73, 1.42, 9.08], [6.47, 0.13, 0.3], [5.62, 9.17, 1.33], [4.2, 4.29, 2.19], [6.12, 6.91, 8.83], [2.01, 4.06, 3.69], [5.94, 4.56, 5.92], [4.43, 3.0, 4.39], [1.76, 9.63, 9.04], [3.84, 8.27, 8.15], [3.98, 10.74, 8.02], [3.9, 5.59, 4.59], [10.88, 7.68, 6.54], [5.63, 7.18, 6.28], [1.58, 3.82, 9.64], [8.79, 2.2, 4.13], [10.56, 9.92, 7.68], [3.81, 4.3, 10.28], [8.62, 1.58, 1.62], [8.08, 6.16, 5.03], [1.45, 6.62, 4.06]], "Si": [[0.31, 9.28, 6.37], [7.67, 6.44, 9.13], [4.86, 5.68, 5.94], [0.86, 1.27, 1.36], [8.85, 10.21, 5.06], [4.22, 1.26, 8.5], [9.1, 3.98, 7.89], [9.09, 2.6, 0.47], [0.91, 6.81, 10.51], [7.49, 5.96, 3.4], [0.48, 9.47, 0.64], [8.18, 1.96, 5.62], [2.88, 9.57, 7.91], [6.34, 1.56, 10.58], [9.27, 1.14, 3.02], [3.6, 4.19, 3.62], [4.88, 7.13, 7.85], [3.64, 1.46, 0.4], [10.21, 6.89, 7.78], [2.95, 9.9, 4.97], [0.84, 5.16, 4.0], [0.31, 10.4, 9.04], [0.32, 10.24, 3.43]]}}, "density": {"method": "The volume that VASP's r²SCAN+rVV10 gave after the learned potential's quench.", "known_error": "It was 4% from the measured density (root mean square) in 45 oxide glasses and dense films.", "g_per_cm3": 2.36}, "thermal_conductivity": {"method": "Calculated by the harmonic theory of Allen and Feldman, in r²SCAN+rVV10 without spin, by our plane-wave PAW DFT code. That relaxed the cell's atoms again at its volume, to 0.003 eV/Å, and found its force constants by perturbation theory, at 500 eV and Γ. They were interpolated to 4×4×4 wavevectors, with the long-ranged forces of the Born charges. A mode's diffusivity sums its couplings to the others by the heat flux, and we gave that sum's delta function a Gaussian's standard deviation of 1.7 meV, which is four spacings of the lower half of the modes. The modes have Bose–Einstein statistics, and the structure is frozen at every temperature. Anharmonicity, the long free paths of sound waves, any electrons' heat and a film's interfaces are left out.", "known_error": "It usually reads low, and it failed its check on films. For about 55 bulk oxide glasses at room temperature, it gave a median 0.8 of the measured value, and 0.65 to 1.1 for eight in ten. About a quarter of those were measured as diffusivities, which we multiplied by our own heat capacities. For 19 oxide and nitride films the median was 0.8 too, but that range was 0.5 to 1.6, and it predicted the changes between one laboratory's films no better than assuming none. In–Zn and In–Ga–Zn oxides read 0.45 to 0.75, and no oxide of Hf or Zr could be checked. Other temperatures are nearly unchecked, and the cold values can be much lower still, as Si₃N₄'s was at 100 K.", "at_300_k_w_per_m_k": 0.857, "along_x_y_and_z_at_300_k_w_per_m_k": [0.78, 0.922, 0.867], "by_temperature_w_per_m_k": {"100 K": 0.398, "150 K": 0.571, "200 K": 0.696, "250 K": 0.787, "300 K": 0.857, "400 K": 0.952, "500 K": 1.01, "600 K": 1.05}}, "dielectric_response": {"method": "Perturbation theory in r²SCAN+rVV10 by our DFT code, on a shifted 2×2×2 mesh, with the ions' part from the harmonic modes at Γ. One soft mode can dominate that part in a cell.", "known_error": "These weren't themselves checked against measurements. In 356 oxide cells both constants were a median 2% above those of a method in VASP, whose static constant erred by about 25% against measured oxides. That one was 1.6 to 1.8 times too high for five of nine films with much La or Zr, and only 0.4 to 0.6 of the four highest measured constants, those of Nb₂O₅, SrTa₂O₆, LaLuO₃ and a bismuth borate.", "electronic_dielectric_constant": 2.44, "static_dielectric_constant": 4.82, "mean_born_charges_e": {"Al": 2.7, "B": 2.1, "N": -1.92, "O": -1.67, "Si": 3.11}}, "run_times": ["r²SCAN+rVV10 relaxation, perturbation theory with a field and Allen–Feldman sums in our DFT code (97 atoms): 432 s on 16 vCPUs (AMD EPYC)."]}